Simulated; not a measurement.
{"film": "amorphous In–Ga oxide (In:Ga = 1:5)", "defect": "one added H", "method": "Plane-wave PAW DFT in VASP 6.6.1, with the potentials In_d, Ga_d_GW, Zn, O and H, at 450 eV, in a periodic amorphous cell of about 72 metal atoms, made self-consistent at the one k-point (¼, ¼, ¼). Each run begins with a rough one in PBEsol, which in a charged cell gives a BRMIX warning, as it starts from neutral atoms. Every run is a single point at a structure that r²SCAN relaxed in our DFT code, in a cell that a learned potential had quenched. A defect's structure is a minimum from a search about one site. It needn't be the lowest there, nor its charge the stable one. The cell has one defect for about 100 O, and a uniform background cancels any charge. Its O are matched to the perfect film's by the least movement, which also names any vacant site, and a distance from the defect is from the nearest of that site and its H. r²SCAN and LAK are meta-GGAs, and HSE06 is a screened hybrid. A shift is a core electron's binding energy, as XPS sees it, less its element's mean in the perfect cell. An initial-state shift has no hole, and is that of the depth of r²SCAN's 1s level, for the metals too. A shift with the hole comes from the cost in total energy of taking an electron from one atom's O 1s, In 3d, Ga 2p or Zn 2p shell and out of the cell, while the valence electrons relax, without spin, and the atoms and the other core electrons are held. That cost less the 1s level's depth is set against its mean over eight O, or two atoms of that metal, drawn at random from the perfect cell, and the difference is added to the initial-state shift. A defect's cell is aligned with the perfect one on the levels of the half of the atoms that lie furthest from the defect. The atoms described are any hydroxyl's O, the nearest metal to any H on metal and, where electrons are trapped, the nearby metal or pair of metals whose spheres gain most s electrons in r²SCAN. Beside an H, those must also match the metals that hold the electrons in our DFT code. If that leaves no O or no metal, the most changed one is added, which is that within 4 Å whose 1s level the defect moves most, up or down. In, Ga and Zn count as bonded to O within 2.65, 2.35 and 2.5 Å, and to H within 2.45, 2.2 and 2.25, and H to O within 1.3.", "film's_making": "The film is modelled by 8 cubic, periodic and stoichiometric cells of 180 atoms, with no surface and no hydrogen of their own. A learned potential cooled each from a melt, at 10 K/ps from 1,900 to 700 K, at no pressure. r²SCAN relaxed the cells to zero pressure, though a cube keeps a shear stress of about 1 GPa, and aged them: it put a vacancy (neutral, and +2) or a proton at each O, or a hydride beside each metal atom, relaxed, undid that and relaxed again, and kept any form that was over 0.04 eV lower with no O–O or metal–metal bond. A wider search can still find lower ones. A sputtered or ALD film isn't made so, and its structure may differ.", "known_errors": "An initial-state shift can have the wrong sign beside a defect: in our first 450 or so defects, r²SCAN's hole added 0.4 to 1.0 eV at a hydroxyl, and took 0.3 to 1.0 eV from a metal with trapped electrons, 0.2 ± 0.1 from a hydride's metal and 0.1 ± 0.2 from an O beside a vacancy. Beside a charged defect that was alone, with no free carriers, the shifts would be roughly 0.2 eV higher for each positive charge and lower for each negative one, which can be 100% of them, and that isn't added. The few drawn atoms leave the zero of the shifts with a hole unsure by about 0.04 eV, or 8% of a shift of 0.5 eV. In five defects' cells, a cutoff of 600 eV or four k-points moved r²SCAN's shifts by at most 0.01 eV, or 2% of their mean size. Between gases, such shifts were within about 5% of those of PySCF with all electrons, though each metal had only two or three gases. No larger cell was tried, and no second code has repeated a film.", "lab_check": "Against hydroxyls' measured O 1s shifts in eight crystalline hydroxides and oxyhydroxides, r²SCAN's were 14% (0.16 eV) off on average, mostly too small, which passes our bar of 25%. LAK's and HSE06's were 12% off. In amorphous InGaZnO₄, ZnGa₂O₄ and ZnAl₂O₄, seven separations of O 1s from a metal's line, less the same in that metal's own oxide, were 92% (0.23 eV) off in r²SCAN, which misses that bar, though the sources themselves scatter by 0.1 to 0.3 eV. The shifts of metal–metal bonds in GaSe and InSe had the right sign and were 33% too small, but are too few for a test. No shift at a vacancy or a hydride was checked.", "series": "XPS shifts: added H atoms in amorphous In–Ga oxide (In:Ga = 1:5)", "cell": {"name": "cell 1, site 81", "atoms_with_no_defect": "In12 Ga60 O108", "side_Å": 12.97, "film's_density_g/cm³": 5.5}, "charge": "+1", "hydrogen_is": "a hydroxyl", "atoms_within_4_Å_of_the_defect_or_described_below,_by_their_numbers_in_this_cell,_xyz_in_Å": "H 180: 0.00 0.00 0.00; O 154: -0.36 -0.09 0.91; O 160: 1.37 -1.33 -0.71; O 174: -1.29 1.51 -1.28; In 9: 0.29 -2.26 0.86; Ga 28: 1.05 0.87 2.08; In 8: -1.85 1.58 0.85; O 116: 2.49 0.75 0.68; O 83: 0.09 2.41 1.39; Ga 42: 0.25 2.28 -1.97; O 103: 1.86 -1.46 2.08; O 78: -2.58 -1.46 -1.08; O 153: 1.73 1.29 -2.32; Ga 41: 3.10 -1.19 0.47; Ga 31: 3.06 1.07 -1.10; Ga 14: 1.53 -2.13 -2.34; O 91: -0.98 -2.21 2.56; O 146: -0.85 -3.42 -0.43; O 107: 0.23 0.27 3.70; Ga 66: -2.00 -1.77 -2.79; O 124: -0.26 -2.25 -3.14; Ga 62: -1.40 -0.71 3.57; O 145: -2.47 0.70 2.93; O 178: -3.82 0.73 0.60; Ga 22: -2.34 1.40 -2.85", "atoms": [{"line": "O 1s of atom 154", "is": "a hydroxyl's O", "neighbours_(and_how_many_O_each_metal_has)": "Ga at 2.07 Å (5 O), In at 2.24 Å (6 O), In at 2.26 Å (6 O); H at 0.978 Å", "from_the_defect_Å": 0.98, "in_the_perfect_film": "Ga at 1.95 Å (5 O), In at 2.08 Å (5 O), In at 2.09 Å (6 O), Ga at 2.27 Å (5 O)", "moved_from_there_Å": 0.48, "initial-state_shift_in_r²SCAN_eV": 0.75, "of_which_the_change_from_the_perfect_film_eV": 1.18, "shift_with_the_hole_eV": {"r²SCAN": 1.14, "LAK": 1.25, "HSE06": 1.15}}, {"line": "In 3d of atom 9", "is": "the most changed metal within 4 Å", "neighbours": "O at 2.07, 2.12, 2.13, 2.14, 2.26 and 2.64 Å; nearest metal Ga at 3.03 Å", "from_the_defect_Å": 2.43, "in_the_perfect_film": "O at 2.08, 2.08, 2.08, 2.16 and 2.20 Å; nearest metal Ga at 3.05 Å", "moved_from_there_Å": 0.42, "initial-state_shift_in_r²SCAN_eV": 0.04, "of_which_the_change_from_the_perfect_film_eV": 0.31, "shift_with_the_hole_eV": {"r²SCAN": 0.0, "LAK": 0.01, "HSE06": 0.0}}], "other_atoms_within_4_Å": {"columns": "the atom (and its neighbours), its distance from the defect in Å, its initial-state shift in r²SCAN, and the change in that from the perfect film, in eV", "rows": ["O 160 (InGa2) 2.04 -0.71 0.01", "O 174 (InGa2) 2.36 0.14 0.06", "Ga 28 (5 O) 2.49 0.00 0.24", "In 8 (6 O) 2.57 0.20 0.25", "O 116 (Ga4) 2.69 -0.20 0.08", "O 83 (InGa2) 2.78 -0.07 0.20", "Ga 42 (4 O) 3.02 0.20 0.01", "O 103 (InGa2) 3.15 0.21 0.20", "O 78 (InGa2) 3.16 0.14 -0.10", "O 153 (Ga3) 3.17 0.06 0.00", "Ga 41 (6 O) 3.35 -0.51 0.04", "Ga 31 (4 O) 3.42 -0.17 0.03", "Ga 14 (5 O) 3.52 0.02 0.01", "O 91 (InGa2) 3.52 0.24 0.27", "O 146 (In2Ga) 3.55 -0.32 -0.02", "O 107 (Ga3) 3.72 -0.33 0.27", "Ga 66 (4 O) 3.86 0.08 -0.03", "O 124 (Ga3) 3.87 0.15 -0.02", "Ga 62 (4 O, was 5 O) 3.90 -0.13 0.29", "O 145 (In2Ga2) 3.90 0.48 0.30", "O 178 (In2Ga2) 3.94 0.41 0.00", "Ga 22 (4 O) 3.95 0.02 0.01"]}, "initial-state_shifts_in_r²SCAN_of_the_cell's_107_O_other_than_a_hydroxyl's": {"mean_change_from_the_perfect_film_of_the_13_within_4_Å_eV": 0.1, "greatest_eV": {"here": 0.81, "at_the_same_sites_in_the_perfect_film": 0.76}, "number_over_+0.8_eV": {"here": 1, "at_the_same_sites_in_the_perfect_film": 0}}, "rough_addition_to_the_shifts_beside_the_defect_if_it_were_alone,_with_no_background_or_free_carriers,_as_a_point_charge_in_the_film's_calculated_static_permittivity_eV": 0.22, "mean_seconds_for_one_hole_on_16_vCPUs,_with_the_last_two_starting_from_r²SCAN's_orbitals": {"the start in PBEsol": 233, "r²SCAN": 367, "LAK": 430, "HSE06": 2742}, "run_times": ["r²SCAN ground state, with core levels and field gradients, in VASP, 2 runs (180 to 181 atoms): 590 to 608 s each on 16 vCPUs (AMD EPYC, Intel Xeon).", "single points with a core hole in r²SCAN, then LAK, then HSE06, in VASP, 2 runs (181 atoms): 2,994 to 4,550 s each on 16 vCPUs (AMD EPYC).", "LAK ground state, with core levels and field gradients, in VASP (181 atoms): 657 s on 16 vCPUs (AMD EPYC).", "HSE06 ground state, with core levels and field gradients, in VASP (181 atoms): 3,033 s on 16 vCPUs (Intel Xeon)."]}